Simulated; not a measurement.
{"formula": "Hf2TaNi", "space_group": "P4/mmm", "property": "Bader charges", "method": {"name": "r²SCAN, with Bader's analysis of the density", "program": "our DFT code", "known_error": "In our tests on over 100 crystals, our DFT code's and VASP's mean charges of an element differed by 0.01 e in the median, and by about 0.3 e at most, in perchlorates, where our DFT code's match a calculation with all the electrons."}, "notes": ["A Bader charge is not an oxidation state: in a salt it's usually smaller, and in an alloy it also counts how the atoms share the space.", "Our own script averages the atoms' charges, and gives any maximum of the density on a bond between two like atoms of a non-metal or metalloid to those atoms.", "Electrons between the atoms, as in an electride, count as an atom's unless the density has a maximum there.", "The values leave out spin–orbit coupling."], "values": {"mean_charges_e": {"Hf": 1.07, "Ta": -0.78, "Ni": -1.36}, "mean_basin_volumes_Å3": {"Hf": 15.4, "Ta": 23.2, "Ni": 17.6}}, "structure": {"cell": {"a": 3.081, "c": 7.547}, "sites": [["Hf", "2g", 0, 0, 0.2792], ["Ta", "1c", 0.5, 0.5, 0], ["Ni", "1d", 0.5, 0.5, 0.5]], "relaxed_in": "r²SCAN", "starting_structure": "a calculated one from the Alexandria database"}, "ground_state": {"method": "r²SCAN", "program": "our DFT code", "energy_above_hull_meV_per_atom": 94, "magnetic_order": "none"}, "run_times": {"this_property": ["Our DFT code, r²SCAN single point with Bader charges (4 atoms, 2,904 k-points): 27 s on 4 vCPUs (AMD EPYC)."]}}